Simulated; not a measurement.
{"material": "amorphous Al₅₀Si₃₉Mg₁₁ oxide", "nominal_atomic_percent": {"Al": 18.94, "Mg": 4.17, "O": 62.12, "Si": 14.77}, "how_its_cells_were_made": "The learned potential PET-MAD-S 1.6 cooled 6 melts of about 100 atoms (starting temperature 3500 to 4300 K) at 78 to 94 K/ps, with its pressure corrected to DFT's, to 45% of their starting temperature, and then to 300 K in a few ps. VASP, in r²SCAN+rVV10 without spin, then relaxed each glass's atoms and volume at 0 K. Springs kept the hot anions from pairing. So fast a quench leaves more disorder than a real glass has, and the composition may really crystallise or unmix.", "cell": "Number 3 of 6. One cell's values scatter about the glass's.", "atoms_in_the_cell": {"Al": 20, "Mg": 4, "O": 64, "Si": 15}, "structure": {"method": "A learned potential's quench, last relaxed in r²SCAN+rVV10 by our DFT code.", "cubic_cell_side_angstrom": 10.952, "positions_angstrom": {"Al": [[4.44, 5.09, 9.17], [9.98, 7.53, 8.78], [4.64, 0.04, 4.25], [0.27, 9.59, 10.0], [9.29, 6.8, 0.33], [3.93, 0.34, 1.34], [2.91, 2.7, 1.53], [0.43, 8.28, 6.63], [6.88, 5.59, 2.09], [0.54, 8.8, 3.93], [1.32, 2.72, 5.98], [7.72, 9.8, 4.37], [7.53, 8.57, 1.75], [9.1, 10.73, 0.18], [5.76, 3.62, 6.33], [5.69, 3.22, 0.44], [8.06, 2.18, 9.84], [5.25, 2.29, 8.48], [0.63, 0.4, 2.09], [10.32, 0.35, 5.1]], "Mg": [[9.02, 7.39, 4.48], [8.82, 3.02, 1.42], [7.15, 0.97, 5.88], [3.61, 5.35, 1.38]], "O": [[3.98, 7.59, 6.51], [0.33, 10.66, 3.74], [6.33, 2.41, 9.91], [9.73, 10.56, 9.4], [9.55, 4.36, 7.83], [9.07, 3.51, 3.51], [10.26, 8.08, 10.53], [4.22, 10.39, 2.7], [10.76, 6.64, 7.25], [8.92, 3.63, 10.35], [10.71, 2.04, 2.26], [6.03, 8.55, 2.57], [1.81, 10.79, 9.38], [0.36, 8.74, 8.34], [4.82, 6.73, 8.89], [6.01, 8.78, 7.7], [2.18, 3.95, 0.57], [4.5, 2.02, 1.0], [7.9, 10.47, 7.3], [10.31, 8.8, 5.34], [8.65, 0.34, 4.71], [1.48, 8.97, 2.4], [10.84, 2.19, 4.93], [1.73, 8.31, 5.38], [5.28, 4.05, 8.01], [3.83, 7.73, 3.94], [6.98, 3.91, 1.47], [7.92, 9.56, 0.46], [2.77, 4.65, 9.02], [0.53, 4.44, 3.23], [9.14, 6.11, 9.65], [5.87, 1.93, 6.9], [10.41, 0.23, 6.85], [3.77, 1.55, 8.93], [3.58, 3.82, 2.72], [3.67, 10.05, 5.38], [10.84, 7.08, 3.47], [3.56, 9.01, 8.61], [1.9, 8.74, 10.75], [8.46, 1.37, 0.38], [0.8, 4.31, 6.4], [2.23, 1.07, 1.64], [8.54, 8.07, 8.03], [1.77, 1.58, 7.18], [0.32, 4.76, 9.82], [7.73, 6.88, 1.15], [9.45, 5.37, 5.41], [4.71, 1.79, 4.1], [7.34, 3.73, 5.54], [10.82, 10.56, 0.68], [8.55, 8.85, 3.14], [3.71, 7.72, 1.32], [5.22, 6.09, 2.37], [4.05, 10.35, 10.86], [4.58, 4.17, 5.21], [6.26, 10.62, 4.73], [1.61, 6.44, 1.59], [2.36, 2.74, 4.65], [4.81, 4.63, 10.85], [10.06, 5.62, 1.37], [7.72, 5.73, 3.66], [7.64, 8.45, 5.59], [1.35, 2.39, 9.64], [8.65, 1.68, 8.31]], "Si": [[0.27, 5.88, 2.45], [10.45, 5.13, 6.71], [8.3, 4.53, 4.57], [2.12, 8.02, 1.31], [1.7, 3.94, 9.96], [3.38, 8.49, 5.31], [7.51, 8.86, 7.15], [10.68, 3.04, 3.53], [9.73, 4.62, 9.41], [9.26, 0.23, 7.95], [3.0, 9.73, 9.89], [2.2, 1.37, 8.69], [4.64, 7.98, 7.94], [3.85, 3.15, 4.21], [4.74, 7.65, 2.62]]}}, "density": {"method": "The volume that VASP's r²SCAN+rVV10 gave after the learned potential's quench.", "known_error": "It was 4% from the measured density (root mean square) in 45 oxide glasses and dense films.", "g_per_cm3": 2.63}, "thermal_conductivity": {"method": "Calculated by the harmonic theory of Allen and Feldman, in r²SCAN+rVV10 without spin, by our plane-wave PAW DFT code. That relaxed the cell's atoms again at its volume, to 0.003 eV/Å, and found its force constants by perturbation theory, at 500 eV and Γ. They were interpolated to 4×4×4 wavevectors, with the long-ranged forces of the Born charges. A mode's diffusivity sums its couplings to the others by the heat flux, and we gave that sum's delta function a Gaussian's standard deviation of 1.4 meV, which is four spacings of the lower half of the modes. The modes have Bose–Einstein statistics, and the structure is frozen at every temperature. Anharmonicity, the long free paths of sound waves, any electrons' heat and a film's interfaces are left out.", "known_error": "It usually reads low, and it failed its check on films. For about 55 bulk oxide glasses at room temperature, it gave a median 0.8 of the measured value, and 0.65 to 1.1 for eight in ten. About a quarter of those were measured as diffusivities, which we multiplied by our own heat capacities. For 19 oxide and nitride films the median was 0.8 too, but that range was 0.5 to 1.6, and it predicted the changes between one laboratory's films no better than assuming none. In–Zn and In–Ga–Zn oxides read 0.45 to 0.75, and no oxide of Hf or Zr could be checked. Other temperatures are nearly unchecked, and the cold values can be much lower still, as Si₃N₄'s was at 100 K.", "at_300_k_w_per_m_k": 1.12, "along_x_y_and_z_at_300_k_w_per_m_k": [1.11, 1.04, 1.21], "by_temperature_w_per_m_k": {"100 K": 0.508, "150 K": 0.743, "200 K": 0.912, "250 K": 1.03, "300 K": 1.12, "400 K": 1.24, "500 K": 1.31, "600 K": 1.35}}, "dielectric_response": {"method": "Perturbation theory in r²SCAN+rVV10 by our DFT code, on a shifted 2×2×2 mesh, with the ions' part from the harmonic modes at Γ. One soft mode can dominate that part in a cell.", "known_error": "These weren't themselves checked against measurements. In 356 oxide cells both constants were a median 2% above those of a method in VASP, whose static constant erred by about 25% against measured oxides. That one was 1.6 to 1.8 times too high for five of nine films with much La or Zr, and only 0.4 to 0.6 of the four highest measured constants, those of Nb₂O₅, SrTa₂O₆, LaLuO₃ and a bismuth borate.", "electronic_dielectric_constant": 2.45, "static_dielectric_constant": 5.78, "mean_born_charges_e": {"Al": 2.65, "Mg": 2.07, "O": -1.7, "Si": 3.17}}, "run_times": ["r²SCAN+rVV10 relaxation, perturbation theory with a field and Allen–Feldman sums in our DFT code (103 atoms): 408 s on 16 vCPUs (AMD EPYC)."]}